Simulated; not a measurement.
{"formula": "Ba2SmOsO6", "space_group": "Fm-3m", "property": "magnetic ground state among collinear orders", "method": {"name": "r²SCAN", "program": "our DFT code", "known_error": "On insulators without a U in our tests, it told rightly whether a magnet has a net moment or is an antiferromagnet in 124 of 135, missed measured ordered moments by 0.4 μB on average, and gave an order to 9 of 22 that really have none. Its competing phases and elements may have used one too. Put on one zero, their energies agreed within 0.13 meV per atom in nine of ten, but about one magnetic run in fifty ended in another state."}, "notes": ["The moments are spins alone, and a site's is that within a sphere whose radius is about 0.4 of its atom's shortest bond. That holds only a third to three quarters of a 4d or 5d ion's spin.", "The values with spin–orbit coupling rest on a further run, with no atom moved and the spins started along c. All the others leave it out. That run, and the one without it on the same k-points, are VASP's in r²SCAN, since our DFT code can't add it with our PAW files that hold 4f electrons in the core. VASP's hold them there too.", "Sm is calculated as trivalent, with its 4f electrons held in the core, so their moment and levels are left out. Its PAW file is pslibrary's, regenerated with an added f projector that was set by agreement with VASP.", "Sm's empty 4f level may really lie below the conduction band, and narrow the gap.", "The ground state's values with spin–orbit coupling are our DFT code's without it, plus the changes that VASP finds in r²SCAN, since our DFT code can't add it with our PAW files that hold 4f electrons in the core.", "The magnetic orders were compared without spin–orbit coupling, which is strong on Os, and can change which is lowest."], "caution": "Some of these results are doubtful; see the notes after them.", "values": {"magnetic_order_without_4f_moments": "antiferromagnetic", "kind_of_order_is_decided_in_this_method": true, "net_moment_without_4f_moments_μB_per_formula_unit": 0.0, "site_moments_without_4f_moments_μB": {"Os": [1.34, -1.34], "O": [0.1, -0.1]}, "with_spin_orbit": {"sizes_of_spin_moments_without_4f_moments_μB": {"Os": 1.31}}, "without_it_on_the_same_k_points": {"sizes_of_spin_moments_without_4f_moments_μB": {"Os": 1.35}}, "list_of_orders": [{"order": "the ground state's order (spins opposed in 2/3 of the Os–Os pairs at 6.00 Å)", "energy_meV_per_magnetic_atom": -69}, {"order": "spins opposed in half of the Os–Os pairs at 6.00 Å", "energy_meV_per_magnetic_atom": -56}, {"order": "parallel spins", "energy_meV_per_magnetic_atom": 0}, {"order": "no moments", "energy_meV_per_magnetic_atom": 763}]}, "structure": {"cell": {"a": 8.473}, "sites": [["Ba", "8c", 0.25, 0.25, 0.25], ["Sm", "4a", 0, 0, 0], ["Os", "4b", 0.5, 0.5, 0.5], ["O", "24e", 0.2685, 0, 0]], "relaxed_in": "r²SCAN", "starting_structure": "a calculated one from the Materials Project"}, "ground_state": {"method": "r²SCAN", "program": "our DFT code", "energy_above_hull_meV_per_atom": 0}, "notes_on_the_results": {"notes": ["By their coarse meshes of k-points, the list's energies can be several meV off.", "Spins are opposed in 2/3 of the Os–Os pairs at 5.99 Å and in none at 8.47 Å. The spins form alternating (100) layers, 4.2 Å apart.", "This is the lowest state found from four collinear starts. The list's distances and energies, per Os, are from rougher runs with fewer k-points, on the structure relaxed from parallel spins. With the two compared states relaxed and with the full k-points, this state lies 69 meV per Os below parallel spins. In the list, the state at +763 is a metal.", "Without a U, the gap in r²SCAN of a compound with moments on an open d shell can be several times too narrow."]}}